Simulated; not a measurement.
{"formula": "MgHg2Te3", "space_group": "Cmc2_1", "property": "Seebeck coefficient against doping and temperature", "of": {"carriers": "holes"}, "method": {"name": "Boltzmann equation at a constant relaxation time, on HSE06's bands with spin–orbit coupling, as our own script fitted them to its levels and r²SCAN's", "program": "The DFT code and BoltzTraP2 26.3.1", "known_error": "In our tests on 16 doped crystals with gaps under 1 eV in r²SCAN, it missed 66 measured coefficients by 20 μV/K in the median, and nine in ten by under 70."}, "notes": ["BoltzTraP2 interpolated the bands from 121 k-points that symmetry leaves distinct, and misses further points near the edges by about 1 meV.", "Each mass is that of one parabolic band with as many holes and the same conductivity or Seebeck coefficient.", "The values without an axis are for grains of all orientations side by side.", "While one sign of carrier conducts, the coefficient depends on how the relaxation time changes with energy, and not on its length. The second set of values has scattering in proportion to the density of states, which in doped crystals missed measurements by more, nearly always falling short, and sometimes had the wrong sign.", "The highest power factor is sought among the dopings of 10¹⁷ to 10²¹ per cm³ that give the coefficient the carriers' own sign, and leave the Fermi level within 0.5 eV of the gap.", "Doping only moves the Fermi level in the static crystal's bands, which is crude at 10²¹ per cm³. Phonon drag and polarons are left out, and whether the crystal can be so doped or so heated isn't calculated.", "The remaining notes are on the crystal's structure and ground state.", "Without spin–orbit coupling, a narrow gap in r²SCAN+rVV10 of a compound of Sb, Te, Hg or Tl can be too wide as well as too narrow.", "With spin–orbit coupling a gap in r²SCAN+rVV10 is usually too narrow, so it needn't be nearer the real one than the gap without."], "caution": "Some of these results are doubtful; see the notes after them.", "values": {"net_doping_per_cm3": [1e+18, 1e+19, 1e+20, 1e+21], "seebeck_coefficient_microvolt_per_K": {"300 K": [430, 250, 111, 29], "600 K": [557, 362, 183, 55], "900 K": [554, 421, 232, 79]}, "seebeck_coefficient_with_scattering_by_density_of_states_microvolt_per_K": {"300 K": [316, 144, 68, 12], "600 K": [458, 270, 122, 23], "900 K": [-122, 327, 166, 35]}, "seebeck_coefficient_by_axis_microvolt_per_K": {"a": {"300 K": [416, 237, 106, 30], "600 K": [547, 353, 178, 55], "900 K": [552, 414, 227, 75]}, "b": {"300 K": [414, 235, 105, 29], "600 K": [546, 352, 178, 55], "900 K": [553, 414, 228, 76]}, "c": {"300 K": [489, 298, 124, 28], "600 K": [583, 386, 194, 57], "900 K": [557, 435, 241, 85]}}, "conductivity_over_relaxation_time_1e18_per_ohm_m_s": {"300 K": [0.049, 0.45, 4.0, 34], "600 K": [0.041, 0.41, 3.9, 33], "900 K": [0.041, 0.38, 3.7, 32]}, "conductivity_over_relaxation_time_by_axis_1e18_per_ohm_m_s": {"a": {"300 K": [0.056, 0.51, 4.1, 33], "600 K": [0.043, 0.42, 3.9, 33], "900 K": [0.041, 0.39, 3.7, 31]}, "b": {"300 K": [0.06, 0.54, 4.2, 35], "600 K": [0.045, 0.44, 4.1, 34], "900 K": [0.043, 0.4, 3.9, 32]}, "c": {"300 K": [0.029, 0.3, 3.6, 34], "600 K": [0.035, 0.35, 3.7, 34], "900 K": [0.038, 0.36, 3.6, 33]}}, "undoped_seebeck_coefficient_microvolt_per_K": {"600 K": -534, "900 K": -352}, "undoped_seebeck_coefficient_with_scattering_by_density_of_states_microvolt_per_K": {"600 K": -697, "900 K": -462}, "undoped_seebeck_coefficient_by_axis_microvolt_per_K": {"a": {"600 K": -511, "900 K": -340}, "b": {"600 K": -507, "900 K": -338}, "c": {"600 K": -580, "900 K": -377}}, "undoped_conductivity_over_relaxation_time_1e18_per_ohm_m_s": {"600 K": 0.00092, "900 K": 0.025}, "undoped_conductivity_over_relaxation_time_by_axis_1e18_per_ohm_m_s": {"a": {"600 K": 0.00088, "900 K": 0.024}, "b": {"600 K": 0.00091, "900 K": 0.024}, "c": {"600 K": 0.00097, "900 K": 0.027}}, "undoped_carriers_of_each_sign_per_cm3": {"600 K": 2900000000000000.0, "900 K": 8.8e+16}, "fermi_level_below_the_valence_band_top_eV": {"300 K": [-0.06, 0.01, 0.1, 0.39], "600 K": [-0.19, -0.07, 0.08, 0.38], "900 K": [-0.34, -0.16, 0.03, 0.37]}, "conductivity_mass_in_electron_masses": {"300 K": [0.58, 0.62, 0.71, 0.82], "600 K": [0.69, 0.69, 0.73, 0.84], "900 K": [0.73, 0.74, 0.76, 0.88]}, "seebeck_mass_in_electron_masses": {"300 K": [0.61, 0.68, 0.88, 0.97], "600 K": [0.82, 0.83, 0.89, 0.94], "900 K": [0.88, 0.88, 0.91, 0.91]}, "highest_power_factor_over_relaxation_time_1e10_W_per_m_K2_s": {"300 K": 4.9, "600 K": 14, "900 K": 25}, "doping_at_that_power_factor_per_cm3": {"300 K": 1e+20, "600 K": 2e+20, "900 K": 4e+20}, "seebeck_coefficient_at_that_power_factor_microvolt_per_K": {"300 K": 111, "600 K": 127, "900 K": 140}, "gap_of_these_bands_eV": 0.83}, "structure": {"cell": {"a": 13.738, "b": 7.936, "c": 7.547}, "sites": [["Mg", "4a", 0, 0.1654, 0], ["Hg", "8b", 0.167, 0.3314, 0.4991], ["Te", "4a", 0, 0.1616, 0.3684], ["Te", "8b", 0.1642, 0.3326, 0.8743]], "relaxed_in": "r²SCAN+rVV10", "starting_structure": "a calculated one from the Open Quantum Materials Database"}, "ground_state": {"method": "r²SCAN+rVV10", "program": "dft", "energy_above_hull_meV_per_atom": 18, "magnetic_order": "none"}, "notes_on_the_results": {"notes": ["The bands are r²SCAN's, corrected by a fit to HSE06's own levels at 38 k-points. Near the edges the fit misses a point that is left out of it by about 2 meV, on average.", "The bands have a gap of 0.83 eV, against a gap of 0.53 eV in r²SCAN with spin–orbit coupling.", "Within 0.3 eV of their top, the valence bands have maxima at Γ (one valley) and at Γ (one valley, 0.06 eV lower).", "The undoped crystal's own electrons and holes change the coefficient by 10 μV/K or more up to 10¹⁸ per cm³ at 900 K, and the second set's often at heavier doping and lower temperature too. Those values hang on the gap, and on giving electrons and holes the same relaxation time.", "The undoped values hang on the gap, and the coefficient above all on the assumption that electrons and holes have the same relaxation time. At 600 and 900 K they hold only for a perfect crystal, since a real one's defects can outnumber so few carriers. At 300 K the gap is too wide for the sums to give them."]}, "run_times": {"this_property": ["r²SCAN single point, 2 runs (12 atoms): 13 s (3×3×3 k-mesh) and 30 s (90 k-points) on 4 vCPUs (AMD EPYC).", "r²SCAN single point with band energies (12 atoms, 60 k-points, bands at 70 k-points): 19 s on 16 vCPUs (AMD EPYC).", "r²SCAN single point with band energies (12 atoms, 60 k-points, bands at 4 k-points): 24 s on 4 vCPUs (AMD EPYC).", "r²SCAN+SOC single point with band energies, 6 runs (12 atoms, 48 k-points): from 30 s (bands at 8 k-points) to 78 s (bands at 59 k-points) on 16 vCPUs (AMD EPYC), summing to 4.7 min.", "Gaussian-process model of a hybrid's correction to the bands, 3 runs: 1 to 2 s each on 4 vCPUs (AMD EPYC), summing to 4 s.", "HSE06+SOC single point with band energies, 5 runs (12 atoms, 3×3×3 k-mesh, bands at 6 k-points, light settings): 4.0 to 5.6 min each on 16 vCPUs (AMD EPYC), summing to 24 min.", "BoltzTraP2, band interpolation and Boltzmann transport (12 atoms, 12 bands, 121 irreducible k-points): 5 s on 4 vCPUs (AMD EPYC).", "BoltzTraP2, band interpolation and search for valleys (12 atoms, 12 bands, 121 irreducible k-points): 4 s on 4 vCPUs (AMD EPYC).", "Together these used 7.7 vCPU-hours."]}}